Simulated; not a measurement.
{"property": "capture of carriers at a defect's level", "host": "rutile GeO₂", "formula": "GeO2", "space_group": "P4_2/mnm", "defect": "Ti on a site of Ge", "symbol": "Ti_Ge", "level": "(0/-1)", "series": ["Capture at the levels of Ti_Ge in rutile GeO₂", "Capture at the (0/-1) level of Ti_Ge in rutile GeO₂, alone and with a neighbouring defect", "Capture at the (0/-1) level of defects on a site of Ge in rutile GeO₂", "Capture at the (0/-1) level of Ti on a cation's site, in several hosts"], "method": "Every value is calculated by DFT, and not measured, in our plane-wave PAW DFT code. Each is under its method's name: the screened hybrid HSE06; DD-r²SCAN, which is r²SCAN with a share of 1/ε∞ = 0.249 of unscreened exact exchange; the middle-range hybrid HISS; or plain r²SCAN, whose gap is too narrow. The cell has 144 sites, on r²SCAN's lattice, with one mean-value k-point and smooth cutoffs centred on 510 eV (HSE06 and HISS) and 540 eV (DD-r²SCAN and r²SCAN). Each charge's start came from a search of many sites, shapes and spins in r²SCAN and HSE06. HSE06 relaxed those starts. To find two states that a downhill path joins, one charge's structure is then given the other charge and relaxed. Each method relaxed both states at those spins, and followed each along the line through the minima, with closed shells kept unpolarised. Lower electronic states were searched for at both minima's structures, and not at the other points. The points take a looser SCF tolerance than the default, which moved a test's energy by under 0.2 meV. Where the carrier leaves its orbital on the defect, the difference of the two curves is extended as a straight line. Levels have Kumagai and Oba's correction (Phys. Rev. B 89, 195205), and count from that method's own band edges. The ions beyond the cell are added, as a second vibration that a point charge displaces, to the relaxation energies, Huang–Rhys factors, light, barriers and cross-sections. Cross-sections follow Alkauskas, Yan and Van de Walle (Phys. Rev. B 90, 075202), on each method's anharmonic curves. All take HSE06's electron–phonon coupling with the bands within 26 meV of the edge, uncorrected for the cell's charge, and a point charge's Sommerfeld factor at HSE06's harmonic mean mass. That analysis is by our own code. There is no spin–orbit coupling, dispersion term, vibrational entropy or narrowing of the gap by vibrations.", "lab_check": {"result": "This kind missed most of the marks that were set before it was compared with measurements. Only its levels passed. The figures are HSE06's, mostly for Si, Ge and GaN, and no gate oxide or silicon nitride was checked.", "levels": "Passed in HSE06 and DD-r²SCAN, and missed in the other two. 55 of 57 were found, and missed by 0.13 eV on average (10% of the gap), and by up to 0.67. DD-r²SCAN's missed by 0.13, HISS's by 0.18 and r²SCAN's by 0.28. Differences within a host missed by 0.14 eV, which is 90% of their mean size, though those over 0.2 eV had the right sign in 93% of pairs. The only three in oxides (Ga₂O₃ and ZnO) were all about 0.4 eV too shallow (34 to 71% of their depth). HSE06's gaps of GaN and AlN are 8% too narrow, and the other hybrids' 5 to 16% too wide. Oxides' gaps may be further off.", "relaxation_energies": "Missed. 20 were too large by 0.17 eV on average (53% of the measured mean), as an offset and not a factor, and the other hybrids' were larger still. In GaN about 0.07 eV of that comes from how the measured ones are defined. Changes within a host were good to 28%, and those over 0.1 eV had the right sign in 96% of pairs. Ten phonon energies were 37% too low, largely as they leave out the ions beyond the cell.", "light": "Missed. All 16 energies were too low, by 0.45 eV on average (17%; DD-r²SCAN's missed by 12% and HISS's by 11%) and by up to 1.3 in ZnO, though changes over 0.2 eV within a host all had the right sign. Ten widths in GaN were within 11% on average, but their order was unreliable.", "cross_sections": "Missed badly. 30 of 44 got a value. The 16 that release under three times their relaxation energy were off by a median factor of 10, and by up to 10⁵. The other 14 were off by a median factor of about 6,000, and by up to 10¹⁰ or more, nearly all too low, as were all 7 at attractive centres.", "barriers": "Missed. The cross-sections' own had a value for only 11, which missed by 0.02 eV on average, or as much as their size. Of the 16 classical barriers on the curves, 8 were under 0.1 eV, and the rest were 0.12 to 2.3 eV. So a high barrier or a small cross-section here doesn't show that the real capture is slow."}, "known_error": "A random sample, of 69 levels of 25 defects, was repeated in HSE06 in a cell about twice as large, at one k-point. In gaps over 2 eV the levels moved by 0.3% of the gap on average, the relaxation energies by 1.5% of their mean and the barriers by 5% of theirs. In narrower gaps those were 1.3%, 7% and 27%, the last mostly in a few cases. Cross-sections typically moved under twofold, but at worst by over 10⁵ (in Ge). By the later, fuller set of those repeats, about one in nine distances between the minima, and one in seven Huang–Rhys factors, moved by 10% or more. Searching 26 crossings in all coordinates changed their barriers by about 20% of their mean, and lowered 5 by over 0.1 eV. In a small cell, VASP's HSE06 repeated 172 sums of the two relaxation energies to 0.3% of their mean in the wider gaps, and to 0.5% in the narrower. In one more it ended in another electronic state, and was 55% higher. A barrier that rests on an extended curve is rough. Searching 47 defects again, with three times the random moves, found a state that was over 0.1 eV lower at 5 of their 154 stable charges (3%), all in oxides.", "definitions": "Q is the mass-weighted distance along the straight line from the higher charge's minimum (x = 0) to the lower's (x = 1). A charge's relaxation energy is its energy at the other's structure above its own minimum. Its phonon energy is from the cell's curvature along Q about that minimum, and its Huang–Rhys factor counts the phonons in its relaxation. A barrier on the curves is the least classical energy at which the two states meet, with the carrier at its band's edge. Tunnelling or a crossing off the line can make a real activation energy far lower, and a repulsive centre's field adds to it. Marcus's is (released − λ)²/4λ, for the mean relaxation energy λ, where the two are within twofold. A capture is inverted if it releases more than the final charge's relaxation energy. Light's energies are vertical ones, between the level and that band's edge. They're given where they lie in the gap and both charges keep the carrier on the defect, and don't show that it glows. A width is at half height, for a Gaussian. It takes one vibration along the line for all those in the cell, and so is narrower than they would give wherever soft and stiff ones both take part. A cross-section is for direct capture by many phonons alone, into one final structure, and is the coefficient over √(3kT/m), with the density-of-states mass. It leaves out capture through excited or hydrogen-like states, other vibrations, Auger capture and light, so a real one can be far larger. The carrier is taken to be in its band, though many oxides trap holes by themselves. A host's atom between the sites, with an empty site beside it, has sometimes just swung aside by about 1 Å, with its bonds whole. A small v is a vacancy.", "notes_with_values_in_HSE06_unless_they_name_another_method": ["Some of these results are doubtful; see the notes after them."], "band_gap_eV": {"HSE06": 3.77, "DD-r²SCAN": 5.0, "HISS": 5.04, "r²SCAN": 2.5}, "level_above_valence_band_eV": {"HSE06": 3.56, "DD-r²SCAN": 4.0, "HISS": 3.84, "r²SCAN": 2.95}, "distance_between_the_minima_u½Å": {"HSE06": 0.94, "DD-r²SCAN": 0.98, "HISS": 1.0, "r²SCAN": 0.83}, "longest_move_of_an_atom_Å": {"HSE06": 0.07, "DD-r²SCAN": 0.07, "HISS": 0.08, "r²SCAN": 0.06}, "part_of_each_relaxation_energy_from_ions_beyond_the_cell_eV": 0.32, "states": [{"charge": 0, "net_spin_μB": 0, "structure_in_HSE06": "One Ti lies on a 6-fold site of Ge, with 6 O at 1.92 to 1.95 Å.", "relaxation_energy_eV": {"HSE06": 0.86, "DD-r²SCAN": 0.91, "HISS": 0.96, "r²SCAN": 0.72}, "phonon_energy_meV": {"HSE06": 72, "DD-r²SCAN": 72, "HISS": 74, "r²SCAN": 69}, "Huang_Rhys_factor": {"HSE06": 11.0, "DD-r²SCAN": 12.0, "HISS": 12.0, "r²SCAN": 9.2}}, {"charge": -1, "net_spin_μB": 1, "structure_in_HSE06": "One Ti lies on a 6-fold site of Ge, with 6 O at 1.99 Å.", "relaxation_is_a_rough_one_from_an_extended_curve_in": "r²SCAN", "relaxation_energy_eV": {"HSE06": 0.84, "DD-r²SCAN": 0.9, "HISS": 0.95, "r²SCAN": 0.6}, "phonon_energy_meV": {"HSE06": 70, "DD-r²SCAN": 71, "HISS": 72, "r²SCAN": 59}, "Huang_Rhys_factor": {"HSE06": 11.0, "DD-r²SCAN": 12.0, "HISS": 12.0, "r²SCAN": 8.3}}], "electron_capture": {"reaction": "Ti_Ge(0) + e⁻ → Ti_Ge(-1)", "centre": "neutral", "energy_released_eV": {"HSE06": 0.21, "DD-r²SCAN": 1.0, "HISS": 1.2, "r²SCAN": -0.44}, "barrier_on_the_curves_eV": {"HSE06": 0.12, "DD-r²SCAN": 0.0, "HISS": 0.02, "r²SCAN": 0.46}, "Marcus's_barrier_eV": {"HSE06": 0.12, "DD-r²SCAN": 0.0, "HISS": 0.02, "r²SCAN": 0.46}, "emitted_light_eV": {"DD-r²SCAN": 0.1, "HISS": 0.24}, "absorbed_light_that_frees_the_carrier_eV": {"HSE06": 1.07, "DD-r²SCAN": 1.92, "HISS": 2.15, "r²SCAN": 0.28}, "direct_multiphonon_cross_section_at_300_K_cm²": {"HSE06": 3.7e-18, "DD-r²SCAN": 2e-16, "HISS": 1.6e-16, "r²SCAN": "under 1e-24"}, "its_range_among_the_hybrids_in_decades": 1.7, "in_HSE06": {"coupling_eV_per_u½Å": 0.016, "coupling_taken_at": "Ti_Ge(-1)", "Sommerfeld_factor_at_300_K": 1.0, "coefficient_at_300_K_cm³_per_s": 8.3e-11, "cross_section_cm²": {"150 K": 3.5e-18, "450 K": 5.2e-18}, "its_activation_energy_near_300_K_eV": 0.02}}, "hole_capture": {"reaction": "Ti_Ge(-1) + h⁺ → Ti_Ge(0)", "centre": "attractive", "energy_released_eV": {"HSE06": 3.56, "DD-r²SCAN": 4.0, "HISS": 3.84, "r²SCAN": 2.95}, "barrier_on_the_curves_eV": {"HSE06": 2.18, "DD-r²SCAN": "over 2.5", "HISS": 2.26, "r²SCAN": 1.59}, "Marcus's_barrier_eV": {"HSE06": 2.18, "DD-r²SCAN": "over 2.5", "HISS": 2.18, "r²SCAN": 1.98}, "emitted_light_eV": {"HSE06": 2.71, "DD-r²SCAN": 3.08, "HISS": 2.88, "r²SCAN": 2.23}, "its_width_at_0_K_eV": {"HSE06": 0.61, "DD-r²SCAN": 0.63, "HISS": 0.64, "r²SCAN": 0.58}, "absorbed_light_that_frees_the_carrier_eV": {"DD-r²SCAN": 4.9, "HISS": 4.8}, "doubts_on_the_cross_section": "In HSE06 the capture releases over three times its relaxation energy, where one vibration gives far too little, and other routes usually take over. The coupling along the line is very weak, as it is where symmetry forbids it, so other vibrations, or a band just past the edge, may carry the capture. An attractive centre often captures much faster through its hydrogen-like states.", "direct_multiphonon_cross_section_at_300_K_cm²": {"HSE06": "under 1e-24", "DD-r²SCAN": "under 1e-24", "HISS": "under 1e-24", "r²SCAN": "under 1e-24"}, "in_HSE06": {"coupling_eV_per_u½Å": 0.0, "coupling_taken_at": "Ti_Ge(0)", "Sommerfeld_factor_at_300_K": 14.0}}, "agreement_between_methods": {"the_level_lies": {"in the gap's upper half": "HSE06, DD-r²SCAN and HISS", "outside the gap": "r²SCAN"}, "the_lower_barrier_on_the_curves_is": {"the electron's": "HSE06, DD-r²SCAN, HISS and r²SCAN"}, "the_electron's_capture_is": {"not inverted": "HSE06 and r²SCAN", "inverted": "DD-r²SCAN and HISS"}, "the_hole's_capture_is": {"inverted": "HSE06, DD-r²SCAN, HISS and r²SCAN"}, "range_of_λ_among_the_hybrids_as_percent_of_its_mean": 12}, "atoms_in_HSE06": {"orbital_that_takes_the_carrier": "By Löwdin's projections at x = 0.5 and one k-point, which can make like atoms differ, it has 87% on Ti1 (mostly d), and 1% on the half of the atoms that is furthest from the defect.", "bonds_and_near_distances_that_change_most_Å_from_0_to_-1": ["O1–Ti1 1.923 → 1.987", "O3–Ti1 1.923 → 1.987", "O2–Ti1 1.923 → 1.987", "O4–Ti1 1.923 → 1.987", "Ge1–O1 1.900 → 1.847", "Ge2–O3 1.900 → 1.847"], "columns": "atom | place at x = 0, in Å from the defect's middle | move to x = 1, in Å | moments at x = 0 and 1, in μB | Bader charges likewise", "nearest_atoms": ["Ti1 | 0.00 0.00 0.00 | 0.00 0.00 0.00 | 0.00 0.84 | 2.48 2.12", "O1 | -0.87 -0.87 -1.48 | -0.01 -0.01 -0.07 | 0.00 0.01 | -1.29 -1.33", "O2 | 0.87 0.87 -1.48 | 0.01 0.01 -0.07 | 0.00 0.01 | -1.29 -1.33", "O3 | -0.87 -0.87 1.48 | -0.01 -0.01 0.07 | 0.00 0.01 | -1.29 -1.33", "O4 | 0.87 0.87 1.48 | 0.01 0.01 0.07 | 0.00 0.01 | -1.29 -1.33", "O5 | -1.38 1.38 0.00 | -0.03 0.03 0.00 | 0.00 0.00 | -1.30 -1.32", "O6 | 1.38 -1.38 0.00 | 0.03 -0.03 0.00 | 0.00 0.00 | -1.30 -1.32", "Ge1 | -2.21 -2.21 -1.44 | 0.02 0.02 -0.01 | 0.00 0.01 | 2.63 2.63", "Ge2 | -2.21 -2.21 1.44 | 0.02 0.02 0.01 | 0.00 0.01 | 2.63 2.63"]}, "curves_in_HSE06": {"columns": "x | Q in u½Å | the cell's energy in eV above its own minimum, of Ti_Ge(0) | of Ti_Ge(-1). Brackets mark a point that the curve leaves out, as one charge's electrons are changing their state there or before it, and a dash one that wasn't obtained.", "points": ["-2.13 | -2.01 | 2.608 | –", "-1.58 | -1.49 | 1.406 | –", "-1.04 | -0.98 | 0.605 | –", "-0.51 | -0.48 | 0.143 | (1.102)", "0.00 | 0.00 | 0.000 | 0.515", "0.25 | 0.24 | 0.034 | 0.290", "0.50 | 0.47 | 0.135 | 0.129", "0.75 | 0.71 | 0.301 | 0.032", "1.00 | 0.94 | 0.533 | 0.000", "1.52 | 1.44 | 1.220 | 0.140", "2.08 | 1.96 | 2.257 | 0.599", "2.65 | 2.50 | 3.630 | 1.399", "3.26 | 3.07 | 5.407 | 2.598"]}, "repeats": {"HSE06_in_84_sites_at_one_k_point": {"level_above_valence_band_eV": 3.57, "distance_u½Å": 1.03, "relaxation_energies_eV": [0.87, 0.86], "barriers_eV": {"electron": 0.13, "hole": 2.15}, "sum_of_that_cell's_own_two_relaxation_energies_at_those_structures_eV": {"HSE06 in our DFT code": 0.954, "HSE06 in VASP 6.6.1, at 600 eV": 0.953, "the RPA on HSE06's orbitals, in our DFT code, for which one k-point is rough, above all in a narrow gap": 0.962}}, "HSE06_in_360_sites_at_one_k_point": {"note": "A relaxation energy is a rough one, from an extended curve.", "level_above_valence_band_eV": 3.56, "distance_u½Å": 1.17, "relaxation_energies_eV": [0.86, 0.84], "barriers_eV": {"electron": 0.12, "hole": 2.18}, "cross_sections_at_300_K_cm²": {"electron": 7.2e-18, "hole": "under 1e-24"}}, "electron's_barrier_in_HSE06_by_a_search_in_all_coordinates_eV": "0.12"}, "host_crystal": {"primitive_cell_Å": ["0.0000 0.0000 2.8701", "4.4116 0.0000 0.0000", "0.0000 4.4116 0.0000"], "supercell_matrix": [[3, 0, 2], [-3, 2, 0], [-3, 0, 2]], "nearest_image_Å": 12.3, "means_over_directions_in_r²SCAN": {"optical_permittivity": 4.02, "static_permittivity": 13.1, "mean_longitudinal_optical_phonon_meV": 91}, "masses_of_one_band_and_valley_in_HSE06": {"electron": {"density_of_states": 0.27, "harmonic_mean": 0.27}, "hole": {"density_of_states": 1.3, "harmonic_mean": 1.3}}}, "notes_on_the_results": {"notes_with_values_in_HSE06_unless_they_name_another_method": ["In r²SCAN the level lies outside the gap, so one of the two charges would give up its carrier to a band."]}, "run_times": ["HSE06 relaxation and search for lower electronic states in our DFT code, 3 runs (144 atoms): 19 to 26 s each on one H100.", "HSE06 in our DFT code: both charges' relaxations, the points of both curves, and the searches for lower electronic states, 3 runs (84 to 360 atoms): 81 to 629 s each on one H100.", "HSE06 relaxation of the perfect supercell, and band edges in the primitive cell, in our DFT code, 3 runs (84 to 360 atoms): 13 to 29 s each on one H100.", "HSE06 electron–phonon couplings with the band edges in our DFT code, 2 runs (144 to 360 atoms): 114 to 656 s each on one H100.", "DD-r²SCAN in our DFT code: both charges' relaxations, the points of both curves, and the searches for lower electronic states (144 atoms): 207 s on one H100.", "DD-r²SCAN relaxation of the perfect supercell, and band edges in the primitive cell, in our DFT code (144 atoms): 16 s on one H100.", "HISS in our DFT code: both charges' relaxations, the points of both curves, and the searches for lower electronic states (144 atoms): 214 s on one H100.", "HISS relaxation of the perfect supercell, and band edges in the primitive cell, in our DFT code (144 atoms): 26 s on one H100.", "r²SCAN in our DFT code: both charges' relaxations, the points of both curves, and the searches for lower electronic states (144 atoms): 593 s on 32 vCPUs (Intel Xeon).", "r²SCAN relaxation of the perfect supercell, and band edges in the primitive cell, in our DFT code (144 atoms): 33 s on 32 vCPUs (Intel Xeon).", "HSE06 search for the two states' crossing in all coordinates, in our DFT code (144 atoms): 122 s on one H100.", "two points in the RPA on HSE06's orbitals in our DFT code, in the small cell, 2 runs (84 atoms): 104 to 176 s each on one H100."]}